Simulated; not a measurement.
{"step": "AlH(CH3)2* → Al(CH3)2* + H*", "covered_by": "acac*, 4 in the cell, or 2.5 a nm²", "abbreviations": {"acac": "acetylacetonate, C5H7O2"}, "face": "RuAl(100)", "about": "Part of a network of reactions for the thermal atomic layer deposition of RuAl on itself. The slab was cut from the crystal at rev-vdW-DF2's lattice (a = 2.993 Å), and is 8.8 Å thick, with its lowest 57% of atoms held and Al outermost. In rev-vdW-DF2 it had the lowest surface energy of 8 endings of 5 low-index faces that aren't polar, each in its smallest cell, at chemical potentials midway between those of the film's equilibria with its two neighbouring solids. In rev-vdW-DF2's tests of this slab with Cl, CO and an adatom, a finer k-mesh than the energies' moved an energy of adsorption by up to 0.02 eV (0.9%), a wider cell (where the site was the same) by 0.02 eV (0.9%), and more held layers by 0.02 eV (1.2%), where the percentages are of those energies' mean size.", "method": "Plane-wave PAW DFT in our DFT code. rev-vdW-DF2 made the structures and vibrations, from starts that learned potentials proposed, and r²SCAN+rVV10, optB88-vdW and RPBE are single points on those structures. optB88-vdW is close kin to rev-vdW-DF2, so their agreement shows little. RPBE has no dispersion, so it binds large fragments too weakly, to the slab and to each other. A star marks what is adsorbed. Energies are electronic, with no zero-point energy unless they say so. PET-MAD ran with D3 dispersion. The slab is Al72Ru54, with its lowest 72 atoms held, in a cell of 1.61 nm² by 27.5 Å, with a dipole correction. Its k-mesh is 2×2 shifted for structures and 3×3 for energies, which are extrapolated from a Gaussian smearing of 0.2 eV. Each energy had a search for lower electronic states. rev-vdW-DF2's also tested for a magnet, and the other methods have spin only where it found one. In a bond or a structure the slab's atoms are marked (s) and the layer's (l), and z is from the slab's highest atom under the layer alone. Atoms count as bonded within 1.22 times the sum of their covalent radii plus 0.1 Å, and hollows of different stacking aren't told apart. Wavenumbers are with the slab held still, so by the reduced mass the stretch of a bond to one of its atoms is too low, by up to about half where that atom is much the lighter. The layer is held still too, so the stretch of a heavy atom's bond to one of its light atoms can be several times too low. The layer's copies are spectators, and whatever the equation names is added to them. Every structure has that same count, which stay whole on the slab but are arranged anew, and its energy is taken against the layer alone, as its own search arranged it, which needn't be the lowest way. What is added can squeeze the spectators into the rest of a small cell, which can cost more than on a wide face at this coverage. Only a metal atom that is added, bare or in a complex, may bond to spectators, and not if one of its ligands is their like. Any other bond to one counts as another species, and so as another step. Whether such a layer would form, or last at a process's temperature, isn't tested here. Each reactant and product is at its lowest found, in a cell of its own with the whole layer. But AlH(CH3)2* was sought by landing the free molecule, so a lower form may lie behind a barrier. A path may pass through such a form, and the values still count from the given one.", "the_layer_alone_in_rev-vdW-DF2": {"copies_by_their_bonds": {"O to 1 Al (×2)": 3, "C to 1 Al; O to 1 Al (×2)": 1}}, "search": "The learned potential PET-MAD began 18 scans and 40 guesses with the bonds half made, tried tops in 80 further arrangements of the spectators, and refined the lowest. DFT tried 3 of its lowest paths, and a lower one may exist. Moves between sites, of the spectators too, are taken to be faster than the step.", "known_errors": ["Against 15 barriers of small molecules on Ru, Rh, Ir and NiAl, derived from measurements (three are those of functionals that match molecular beams, one of them RPBE), the mean absolute error was 0.41 eV (46% of the mean size) in rev-vdW-DF2, 0.50 (55%) in r²SCAN+rVV10, 0.35 (39%) in optB88-vdW and 0.16 (18%) in RPBE. On average rev-vdW-DF2 put the 7 from the gas 0.56 eV (77%) too low, the 5 splittings on the surface 0.29 eV (31%) too low and the 3 recombinations 0.28 eV (22%) too high. In rev-vdW-DF2, 29 differences between them of over 0.2 eV (0.87 on average) were 58% off, and 86% had the right sign. So rev-vdW-DF2 missed our pass mark (0.2 eV and 25%, with differences under 50% off and 85% right in sign). RPBE met it. Trends between faces are barely tested. No measured case had a halogen, a precursor or a large ligand, or was on Mo or a silicide.", "In all 26 whole reactions that were checked against tabulated enthalpies (of metal halides, carbonyls and RuO₄), all four methods put the way from the gaseous precursor to the film too far uphill, by a mean 1.6 to 1.9 eV a molecule (47% to 57% of the mean size). Their spread doesn't show this error, and how it's shared among the steps is unknown.", "That check is of clean faces. Among spectators only two values were checked, water's binding among O on Ru and CO's barrier to burning among O on Rh (with 0.44 of a layer, against the measured 0.5), and the mean absolute error was 0.18 eV (20% of the mean size) in rev-vdW-DF2, 0.33 (37%) in r²SCAN+rVV10, 0.18 (21%) in optB88-vdW and 0.27 (30%) in RPBE. These are too few for a pass.", "A lower arrangement may exist. A fragment that is no step's reactant has seldom had such a start.", "Of 161 random states and tops on covered faces, a search twice as long from another seed found one lower by over 0.1 eV for 29 (18%), by 1.12 eV at most, and only a higher one for 25. It found one for 1 of the 2 that had none.", "In 14 random cases with no spin in the narrower cells, VASP's r²SCAN+rVV10 gave the saddles' heights over their two ends within 0.008 eV of this program's on average (1.0% of their mean size), and 0.04 eV at worst."], "outcome": "The top is a saddle that was converged on DFT's forces, with a negative curvature along its mode. DFT relaxations from its two sides gave the structures before and after it. Those could stop at 0.05 eV/Å, so either may be a shelf and no true minimum.", "top_above_the_reactants_eV": {"covered": {"r²SCAN+rVV10": 1.83, "optB88-vdW": 1.6, "RPBE": 1.54}, "clean": {"rev-vdW-DF2": 1.08, "r²SCAN+rVV10": 1.28, "optB88-vdW": 1.05, "RPBE": 1.0}}, "top_above_the_free_molecule_eV": {"covered": {"r²SCAN+rVV10": -0.13, "optB88-vdW": 0.0, "RPBE": 1.06, "signs": "differ"}, "clean": {"rev-vdW-DF2": -0.91, "r²SCAN+rVV10": -0.96, "optB88-vdW": -0.92, "RPBE": -0.28}}, "top_above_the_products_eV": {"covered": {"r²SCAN+rVV10": 1.54, "RPBE": 1.06}, "clean": {"rev-vdW-DF2": 0.23, "r²SCAN+rVV10": 0.22, "optB88-vdW": 0.24, "RPBE": 0.24}}, "reaction_energy_eV": {"covered": {"rev-vdW-DF2": 0.02, "r²SCAN+rVV10": 0.29, "optB88-vdW": 0.01, "RPBE": 0.48, "range": "0.47 eV, 235% of their mean size (0.28 eV without RPBE)", "signs": "too near zero to tell"}, "clean": {"rev-vdW-DF2": 0.85, "r²SCAN+rVV10": 1.06, "optB88-vdW": 0.81, "RPBE": 0.76}}, "rise_of_the_top_from_the_clean_face_eV": {"r²SCAN+rVV10": 0.82, "optB88-vdW": 0.92, "RPBE": 1.35, "signs": "agree"}, "entrance": "PET-MAD pressed the molecule through the layer onto the slab and lifted it off in several ways, and DFT relaxed only the highest point of the lowest one or two, with the height of its centre held and springs that keep its bonds from stretching far, which can raise it. A point whose layer then moved by over 0.8 Å is passed over, so the easiest way in may be lower. It lay 5.5 Å from the slab, and at -0.19 eV against the free molecule in rev-vdW-DF2. So no clear barrier over the gas was seen, but the potential may hide one further in. The layer moved by up to 0.7 Å in that relaxation, so a point further in may lie higher.", "rates": {"about": "By transition-state theory, at kT/h over the highest in free energy of the top and the two sides, with no tunnelling, diffusion or count of equivalent paths. Where two fragments meet, a constant is per site, and is to be multiplied by both coverages. The adsorbate's atoms vibrate harmonically on a rigid slab, with imaginary modes and those under 50 cm⁻¹ raised to that, which understates the entropy of what is loosely bound. They leave out the layer's own vibrations and the entropy of its arrangements.", "°C": [200, 300, 400], "forward": {"rev-vdW-DF2_zero_point_change_to_the_top_eV": -0.09, "rev-vdW-DF2_prefactor_over_the_top_at_300_°C_per_s": "2.9e+13", "log10_rate_constant_per_s": {"rev-vdW-DF2": [-2.8, 0.1, 2.2], "r²SCAN+rVV10": [-5.1, -1.8, 0.5], "optB88-vdW": [-2.8, 0.1, 2.2], "RPBE": [-2.1, 0.7, 2.6], "range": [3.0, 2.5, 2.1], "range_without_RPBE": [2.3, 1.9, 1.7]}}, "backward": {"rev-vdW-DF2_zero_point_change_to_the_top_eV": -0.08, "rev-vdW-DF2_prefactor_over_the_top_at_300_°C_per_s": "4.4e+13", "log10_rate_constant_per_s": {"rev-vdW-DF2": [-2.5, 0.3, 2.4], "r²SCAN+rVV10": [-2.0, 0.8, 2.8], "optB88-vdW": [-2.6, 0.3, 2.4], "RPBE": [3.0, 5.0, 6.3], "range": [5.6, 4.7, 3.9], "range_without_RPBE": [0.6, 0.5, 0.4]}}, "from_the_gas": {"about": "Of an ideal gas that is trapped at every collision, and then either leaves or takes this step, on 15 sites a nm². It assumes a free way to where the path begins, which may be a ready hole in the layer, so the real chance may be orders of magnitude lower.", "collisions_per_site_and_s_at_10_Pa": [11000.0, 9600.0, 8900.0], "log10_chance_per_collision_if_the_way_in_is_free": {"rev-vdW-DF2": [-6.5, -6.2, -6.0], "r²SCAN+rVV10": [-4.2, -4.3, -4.4], "optB88-vdW": [-5.6, -5.5, -5.4], "RPBE": [-16.9, -14.8, -13.3], "range": [12.7, 10.5, 8.9], "range_without_RPBE": [2.3, 1.9, 1.6]}}}, "in_rev-vdW-DF2": {"apart": {"AlH(CH3)2*": "Al to 4 Al and 1 Ru; C to 1 Al; H to 1 Al", "Al(CH3)2*": "Al to 4 Al and 1 Ru; C to 1 Al; Al to a spectator's O", "H*": "H to 1 Al"}, "along_the_path": {"before": {"eV_against_the_top_on_the_structures_mesh": -1.11, "parting_Al1–H10_Å": 1.76, "bonded": "Al to 4 Al and 1 Ru; C to 1 Al; H to 1 Al"}, "top": {"eV_against_the_top_on_the_structures_mesh": 0.0, "parting_Al1–H10_Å": 3.71, "bonded": "Al to 4 Al and 1 Ru; C to 1 Al; H to 1 Al"}, "after": {"eV_against_the_top_on_the_structures_mesh": -0.26, "parting_Al1–H10_Å": 4.78, "bonded": "Al to 4 Al and 1 Ru; C to 1 Al; H to 1 Al"}}, "at_the_top": {"bonds_to_the_slab_Å": {"Al1–Ru(s)": [2.46], "Al1–Al(s)": [2.59, 2.82, 2.84, 2.99], "C2–Al(s)": [2.33], "H10–Al(s)": [1.75]}, "own_bonds_Å": {"Al1–C2": 2.09, "Al1–C6": 1.99}, "bader_charge_e": -0.41, "bader_charges_e": {"Al1": 1.94, "C2": -0.85, "C6": -0.69}, "work_function_eV": {"the_layer_alone": 2.97, "with_it": 2.75}, "moment_of_the_cell_μB": 0.69, "wavenumbers_cm-1": "296i 86 93 116 132 165 192 224 240 286 474 542 593 611 616 620 675 1159 1196 1261 1369 1379 1392 1399 2890 2910 2941 2982 2990 2992", "to_the_nearest_spectators_Å": ["H10–H(l) 2.15", "H4–H(l) 2.21", "H3–C(l) 2.53"], "structure_Å": "Al1 0.00 0.00 1.47; C2 -1.92 0.07 2.29; H3 -2.99 0.10 1.99; H4 -1.79 0.95 2.93; H5 -1.85 -0.84 2.92; C6 1.12 0.11 3.11; H7 1.17 -0.87 3.61; H8 2.16 0.41 2.88; H9 0.71 0.83 3.83; H10 1.55 -3.37 1.37; Ru(s) 0.20 -0.01 -0.98; Al(s) 0.20 2.30 -0.19; Al(s) -2.11 0.08 -0.03; Al(s) 0.31 -2.34 -0.08; Al(s) 2.48 0.05 -0.20; Al(s) 2.27 -4.13 -0.04; H(l) 0.74 -4.01 3.24; H(l) -1.72 2.74 4.23; C(l) -5.08 -1.19 2.56"}}, "notes": ["Some of the clean face's values are from a cell of another width."], "run_times": ["a search for a fragment's layers with the learned potential PET-MAD (266 atoms): 10,473 s on 16 vCPUs (AMD EPYC).", "anneals by molecular dynamics, and relaxations with a learned potential, and not DFT (182 atoms): 135 s on one shared H100.", "relaxations with a learned potential, and not DFT (182 atoms): 2 s on one shared H100.", "rev-vdW-DF2 relaxation of a slab in our DFT code, 5 runs (182 atoms): 798 to 1,521 s each on 16 vCPUs (AMD EPYC, Intel Xeon).", "rev-vdW-DF2 single point on a slab in our DFT code, with a search for lower electronic states, 4 runs (182 to 192 atoms): 48 to 1,965 s each on 16 vCPUs (AMD EPYC, Intel Xeon).", "a search for a fragment's poses with the learned potential PET-MAD (136 atoms): 1,390 s on 16 vCPUs (Intel Xeon).", "a search for a step's saddles with the learned potential PET-MAD, 2 runs (136 to 192 atoms): 1,765 to 4,667 s each on 16 vCPUs (AMD EPYC, Intel Xeon).", "a search for a fragment's poses among spectators with the learned potential PET-MAD (192 atoms): 2,422 s on 16 vCPUs (AMD EPYC).", "rev-vdW-DF2 search for a saddle and its ends in our DFT code, with the learned potential PET-MAD choosing the steps (192 atoms): 1,890 s on 16 vCPUs (AMD EPYC).", "r²SCAN+rVV10 single point on a slab in our DFT code, with a search for lower electronic states (182 atoms): 230 s on 16 vCPUs (AMD EPYC).", "optB88-vdW single point on a slab in our DFT code, with a search for lower electronic states (182 atoms): 203 s on 16 vCPUs (Intel Xeon).", "RPBE single point on a slab in our DFT code, with a search for lower electronic states (182 atoms): 90 s on 16 vCPUs (AMD EPYC).", "r²SCAN+rVV10 single point on a slab in our DFT code, with a search for lower electronic states (192 atoms): 188 s on 32 vCPUs (AMD EPYC).", "optB88-vdW single point on a slab in our DFT code, with a search for lower electronic states (192 atoms): 228 s on 32 vCPUs (AMD EPYC).", "RPBE single point on a slab in our DFT code, with a search for lower electronic states (192 atoms): 132 s on 32 vCPUs (AMD EPYC).", "rev-vdW-DF2 force constants of an adsorbate by finite differences in our DFT code, 2 runs (192 atoms): 948 to 1,083 s each on 16 vCPUs (AMD EPYC)."]}